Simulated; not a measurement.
{"formula": "MgMo2O7", "space_group": "P2_1/c", "property": "Raman spectrum", "method": {"name": "harmonic modes at Γ, from force constants, Born charges and Raman tensors by perturbation theory in r²SCAN, with Placzek's formula for a powder's areas at 532 nm and 300 K, off resonance", "program": "The DFT code, with our own scripts for the modes, their symmetries and their areas", "known_error": "In our tests on 40 insulators, half of 110 measured Raman lines were met within 1.4%, and nine in ten within 7%; the line of largest area was the one that is measured strongest in 8 of 10 crystals (whose spectra we took from memory), and no efficiency was set against a measured one."}, "notes": ["Strongest means of largest area. Widths aren't calculated, and a narrow line may stand taller.", "Only a few kinds of bond are examined in naming a mode's motion, so it may also stretch others.", "The remaining notes are on the crystal's structure and ground state.", "In a wide-gap oxide of Ti, V, Nb, Ta, Mo or W, the gap in r²SCAN is typically 0 to 15% below the measured edge of absorption, by our tests."], "caution": "Some of these results are doubtful; see the notes after them.", "values": {"lines_allowed_by_symmetry": 60, "strongest_line_cm-1": 996, "strongest_line_percent_of_area": 17, "strongest_line_efficiency_1e-9_per_cm_per_sr": 130, "total_efficiency_1e-9_per_cm_per_sr": 730, "lines": [{"frequency_cm-1": 44, "symmetry": "Ag", "area_percent_of_strongest": null, "kinetic_energy_and_motion": "Mo 48%, O 46%; shifts Mo₂O₇ groups"}, {"frequency_cm-1": 49, "symmetry": "Bg", "area_percent_of_strongest": null, "kinetic_energy_and_motion": "Mo 51%, O 45%; shifts Mo₂O₇ groups"}, {"frequency_cm-1": 52, "symmetry": "Bg", "area_percent_of_strongest": 2, "kinetic_energy_and_motion": "O 55%, Mo 43%; turns Mo₂O₇ groups"}, {"frequency_cm-1": 57, "symmetry": "Ag", "area_percent_of_strongest": 20, "kinetic_energy_and_motion": "O 50%, Mo 47%"}, {"frequency_cm-1": 65, "symmetry": "Bg", "area_percent_of_strongest": 5, "kinetic_energy_and_motion": "Mo 59%, O 38%; shifts Mo₂O₇ groups"}, {"frequency_cm-1": 68, "symmetry": "Ag", "area_percent_of_strongest": 2, "kinetic_energy_and_motion": "O 52%, Mo 47%; turns Mo₂O₇ groups"}, {"frequency_cm-1": 88, "symmetry": "Bg", "area_percent_of_strongest": 1, "kinetic_energy_and_motion": "O 62%, Mo 36%; turns Mo₂O₇ groups"}, {"frequency_cm-1": 91, "symmetry": "Ag", "area_percent_of_strongest": 16, "kinetic_energy_and_motion": "O 64%, Mo 34%"}, {"frequency_cm-1": 97, "symmetry": "Bg", "area_percent_of_strongest": 5, "kinetic_energy_and_motion": "O 60%, Mo 34%"}, {"frequency_cm-1": 105, "symmetry": "Bg", "area_percent_of_strongest": 5, "kinetic_energy_and_motion": "O 53%, Mo 44%"}, {"frequency_cm-1": 110, "symmetry": "Ag", "area_percent_of_strongest": 10, "kinetic_energy_and_motion": "O 48%, Mo 48%; shifts Mo₂O₇ groups"}, {"frequency_cm-1": 118, "symmetry": "Ag", "area_percent_of_strongest": 11, "kinetic_energy_and_motion": "O 63%, Mo 36%; bends Mo₂O₇ groups"}, {"frequency_cm-1": 124, "symmetry": "Bg", "area_percent_of_strongest": 2, "kinetic_energy_and_motion": "O 76%, Mo 23%"}, {"frequency_cm-1": 133, "symmetry": "Ag", "area_percent_of_strongest": 2, "kinetic_energy_and_motion": "O 64%, Mo 36%; bends Mo₂O₇ groups"}, {"frequency_cm-1": 147, "symmetry": "Ag", "area_percent_of_strongest": 4, "kinetic_energy_and_motion": "O 91%; bends Mo₂O₇ groups"}, {"frequency_cm-1": 153, "symmetry": "Bg", "area_percent_of_strongest": "<1", "kinetic_energy_and_motion": "O 93%; bends Mo₂O₇ groups"}, {"frequency_cm-1": 161, "symmetry": "Bg", "area_percent_of_strongest": 7, "kinetic_energy_and_motion": "O 83%; bends Mo₂O₇ groups"}, {"frequency_cm-1": 172, "symmetry": "Ag", "area_percent_of_strongest": 5, "kinetic_energy_and_motion": "O 86%; turns Mo₂O₇ groups"}, {"frequency_cm-1": 193, "symmetry": "Ag", "area_percent_of_strongest": 25, "kinetic_energy_and_motion": "O 76%; bends Mo₂O₇ groups"}, {"frequency_cm-1": 200, "symmetry": "Bg", "area_percent_of_strongest": 3, "kinetic_energy_and_motion": "O 82%; bends Mo₂O₇ groups"}, {"frequency_cm-1": 237, "symmetry": "Bg", "area_percent_of_strongest": 12, "kinetic_energy_and_motion": "O 71%, Mo 29%; bends Mo₂O₇ groups"}, {"frequency_cm-1": 240, "symmetry": "Ag", "area_percent_of_strongest": 2, "kinetic_energy_and_motion": "O 72%, Mo 27%; bends Mo₂O₇ groups"}, {"frequency_cm-1": 271, "symmetry": "Bg", "area_percent_of_strongest": 2, "kinetic_energy_and_motion": "O 68%, Mo 24%; bends Mo₂O₇ groups"}, {"frequency_cm-1": 278, "symmetry": "Ag", "area_percent_of_strongest": 15, "kinetic_energy_and_motion": "O 69%, Mo 22%; bends Mo₂O₇ groups"}, {"frequency_cm-1": 280, "symmetry": "Ag", "area_percent_of_strongest": 10, "kinetic_energy_and_motion": "O 68%, Mg 22%; bends Mo₂O₇ groups"}, {"frequency_cm-1": 282, "symmetry": "Bg", "area_percent_of_strongest": "<1", "kinetic_energy_and_motion": "O 62%, Mg 20%, Mo 18%; bends Mo₂O₇ groups"}, {"frequency_cm-1": 290, "symmetry": "Ag", "area_percent_of_strongest": 10, "kinetic_energy_and_motion": "O 50%, Mg 40%; bends Mo₂O₇ groups"}, {"frequency_cm-1": 291, "symmetry": "Bg", "area_percent_of_strongest": 2, "kinetic_energy_and_motion": "O 68%, Mg 23%; bends Mo₂O₇ groups"}, {"frequency_cm-1": 305, "symmetry": "Ag", "area_percent_of_strongest": 2, "kinetic_energy_and_motion": "O 74%, Mg 15%; bends Mo₂O₇ groups"}, {"frequency_cm-1": 311, "symmetry": "Bg", "area_percent_of_strongest": 1, "kinetic_energy_and_motion": "O 76%; bends Mo₂O₇ groups"}, {"frequency_cm-1": 315, "symmetry": "Ag", "area_percent_of_strongest": "<1", "kinetic_energy_and_motion": "O 81%; bends Mo₂O₇ groups"}, {"frequency_cm-1": 327, "symmetry": "Ag", "area_percent_of_strongest": 10, "kinetic_energy_and_motion": "O 71%, Mg 20%; bends Mo₂O₇ groups"}, {"frequency_cm-1": 327, "symmetry": "Bg", "area_percent_of_strongest": "<1", "kinetic_energy_and_motion": "O 53%, Mg 39%; bends Mo₂O₇ groups"}, {"frequency_cm-1": 336, "symmetry": "Bg", "area_percent_of_strongest": 7, "kinetic_energy_and_motion": "O 80%; bends Mo₂O₇ groups"}, {"frequency_cm-1": 340, "symmetry": "Ag", "area_percent_of_strongest": 7, "kinetic_energy_and_motion": "O 74%, Mg 18%; bends Mo₂O₇ groups"}, {"frequency_cm-1": 348, "symmetry": "Bg", "area_percent_of_strongest": 15, "kinetic_energy_and_motion": "O 59%, Mg 36%; bends Mo₂O₇ groups"}, {"frequency_cm-1": 359, "symmetry": "Ag", "area_percent_of_strongest": 6, "kinetic_energy_and_motion": "O 48%, Mg 46%; stretches Mg–O"}, {"frequency_cm-1": 360, "symmetry": "Bg", "area_percent_of_strongest": 4, "kinetic_energy_and_motion": "O 53%, Mg 35%; bends Mo₂O₇ groups"}, {"frequency_cm-1": 363, "symmetry": "Ag", "area_percent_of_strongest": 6, "kinetic_energy_and_motion": "Mg 48%, O 42%; stretches Mg–O"}, {"frequency_cm-1": 363, "symmetry": "Bg", "area_percent_of_strongest": 3, "kinetic_energy_and_motion": "Mg 50%, O 38%; stretches Mg–O"}, {"frequency_cm-1": 373, "symmetry": "Ag", "area_percent_of_strongest": 10, "kinetic_energy_and_motion": "O 70%, Mg 24%; bends Mo₂O₇ groups"}, {"frequency_cm-1": 380, "symmetry": "Bg", "area_percent_of_strongest": 19, "kinetic_energy_and_motion": "O 77%, Mg 16%; bends Mo₂O₇ groups"}, {"frequency_cm-1": 402, "symmetry": "Bg", "area_percent_of_strongest": 8, "kinetic_energy_and_motion": "O 89%; bends Mo₂O₇ groups"}, {"frequency_cm-1": 406, "symmetry": "Ag", "area_percent_of_strongest": 11, "kinetic_energy_and_motion": "O 85%; bends Mo₂O₇ groups"}, {"frequency_cm-1": 439, "symmetry": "Ag", "area_percent_of_strongest": 10, "kinetic_energy_and_motion": "O 53%, Mo 46%; stretches Mo–O symmetrically"}, {"frequency_cm-1": 446, "symmetry": "Bg", "area_percent_of_strongest": "<1", "kinetic_energy_and_motion": "O 54%, Mo 42%; stretches Mo–O symmetrically"}, {"frequency_cm-1": 796, "symmetry": "Ag", "area_percent_of_strongest": 3, "kinetic_energy_and_motion": "O 85%; stretches Mo–O antisymmetrically"}, {"frequency_cm-1": 799, "symmetry": "Bg", "area_percent_of_strongest": "<1", "kinetic_energy_and_motion": "O 85%; stretches Mo–O antisymmetrically"}, {"frequency_cm-1": 849, "symmetry": "Bg", "area_percent_of_strongest": 11, "kinetic_energy_and_motion": "O 82%, Mo 18%; stretches Mo–O antisymmetrically"}, {"frequency_cm-1": 851, "symmetry": "Ag", "area_percent_of_strongest": 8, "kinetic_energy_and_motion": "O 82%, Mo 18%; stretches Mo–O antisymmetrically"}, {"frequency_cm-1": 891, "symmetry": "Ag", "area_percent_of_strongest": 15, "kinetic_energy_and_motion": "O 83%, Mo 17%; stretches Mo–O antisymmetrically"}, {"frequency_cm-1": 894, "symmetry": "Bg", "area_percent_of_strongest": 10, "kinetic_energy_and_motion": "O 83%, Mo 17%; stretches Mo–O antisymmetrically"}, {"frequency_cm-1": 927, "symmetry": "Ag", "area_percent_of_strongest": 14, "kinetic_energy_and_motion": "O 82%, Mo 18%; stretches Mo–O antisymmetrically"}, {"frequency_cm-1": 932, "symmetry": "Bg", "area_percent_of_strongest": "<1", "kinetic_energy_and_motion": "O 82%, Mo 18%; stretches Mo–O antisymmetrically"}, {"frequency_cm-1": 953, "symmetry": "Ag", "area_percent_of_strongest": 14, "kinetic_energy_and_motion": "O 83%, Mo 17%; stretches Mo–O antisymmetrically"}, {"frequency_cm-1": 994, "symmetry": "Bg", "area_percent_of_strongest": "<1", "kinetic_energy_and_motion": "O 92%; stretches Mo–O"}, {"frequency_cm-1": 996, "symmetry": "Ag", "area_percent_of_strongest": 100, "kinetic_energy_and_motion": "O 94%; stretches Mo–O"}, {"frequency_cm-1": 1004, "symmetry": "Bg", "area_percent_of_strongest": "<1", "kinetic_energy_and_motion": "O 96%; stretches Mo–O"}, {"frequency_cm-1": 1016, "symmetry": "Ag", "area_percent_of_strongest": 98, "kinetic_energy_and_motion": "O 95%; stretches Mo–O"}, {"frequency_cm-1": 1031, "symmetry": "Bg", "area_percent_of_strongest": 1, "kinetic_energy_and_motion": "O 85%; stretches Mo–O"}], "optical_modes_by_where_symmetry_allows_them": {"Raman": "30Ag + 30Bg", "infrared": "29Au + 28Bu"}, "mean_electronic_permittivity": 3.01}, "structure": {"cell": {"a": 8.139, "b": 5.708, "c": 15.038, "beta": 114.98}, "sites": [["Mg", "4e", 0.0145, 0.1271, 0.41], ["Mo", "4e", 0.2469, 0.626, 0.3633], ["Mo", "4e", 0.2914, 0.1341, 0.1276], ["O", "4e", 0.1102, 0.6133, 0.2388], ["O", "4e", 0.1392, 0.1341, 0.5651], ["O", "4e", 0.1767, 0.6301, 0.5966], ["O", "4e", 0.1945, 0.1088, 0.9216], ["O", "4e", 0.1975, 0.6194, 0.909], ["O", "4e", 0.3533, 0.1754, 0.2495], ["O", "4e", 0.4929, 0.6273, 0.3907]], "relaxed_in": "r²SCAN", "starting_structure": "a measured one from the Crystallography Open Database"}, "ground_state": {"method": "r²SCAN", "program": "dft", "energy_above_hull_meV_per_atom": 6, "magnetic_order": "none"}, "notes_on_the_results": {"notes": ["Its lines under 50 cm⁻¹ aren't counted among the strongest, in the shares or in the efficiencies. They lie close to the laser's own line, and their areas go nearly as the inverse square of an unsure frequency. As calculated, and in percent of the strongest line above 50 cm⁻¹, those areas are 6 at 44 and 14 at 49 cm⁻¹.", "The line at 1016 cm⁻¹ is 98% as strong as the strongest, so a small error could make them change places.", "In the vibration at 996 cm⁻¹, with the largest move of an atom taken as 0.1 Å, the first-order changes of length include −0.04 to +0.11 Å for Mo–O (1.70 to 1.89 Å long, and changing most at 1.70) and −0.07 to +0.01 Å for Mg–O (2.03 to 2.11 Å long, and changing most at 2.05).", "For the three strongest lines above 50 cm⁻¹, the sites with at least 15% of the kinetic energy are: O6 (48%) and O3 (28%) in the Ag line at 996 cm⁻¹; O1 (38%), O5 (31%) and O4 (15%) in the Ag line at 1016 cm⁻¹; O6 (28%) and O4 (22%) in the Ag line at 193 cm⁻¹. An element's sites are numbered in the structure's order.", "A separate calculation of its harmonic spectrum, by frozen waves, found no imaginary mode at its own wavevectors."]}, "run_times": {"this_property": ["r²SCAN DFPT Γ-point phonons, permittivity and Born charges with their ground state (40 atoms, 18 k-points, further k-points of its own for the field's response): 2.8 min on 16 vCPUs (AMD EPYC).", "r²SCAN DFPT Raman tensors and χ⁽²⁾ with their ground state (40 atoms, 6 k-points, 24-point k-mesh for the density and further k-points of its own for the field's response): 3.0 min on 16 vCPUs (AMD EPYC).", "Together these used 93 vCPU-minutes."]}}